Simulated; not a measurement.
{"formula": "Ra2HgF6", "space_group": "Immm", "property": "band gap", "method": {"name": "HSE06, without phonons or spin–orbit coupling, but for the values that name the coupling", "program": "dft"}, "notes": ["The change that spin–orbit coupling makes to the gap is from HSE06 made self-consistent with it.", "Coordinates of k are in the reciprocal axes of the conventional cell.", "The remaining notes are on the crystal's structure and ground state.", "Nearly all the compounds of Ra from which the hull is built are copies of like elements' compounds, so a missing competing phase is likelier than usual."], "values": {"band_gap_eV": 4.88, "gap_type": "indirect", "valence_top_at": "zone-boundary point k = (0.5, 0, 0.5)", "conduction_bottom_at": "Γ", "least_direct_gap_eV": 4.92, "least_direct_gap_at": "Γ", "band_gap_with_spin_orbit_eV": 4.74, "gap_type_with_spin_orbit": "indirect, but nearly direct", "least_direct_gap_with_spin_orbit_eV": 4.75}, "structure": {"cell": {"a": 4.369, "b": 6.126, "c": 12.785}, "sites": [["Ra", "4i", 0, 0, 0.3378], ["Hg", "2a", 0, 0, 0], ["F", "4h", 0, 0.2793, 0.5], ["F", "8l", 0, 0.2325, 0.1513]], "relaxed_in": "r²SCAN", "starting_structure": "a guess, made by putting other elements into another crystal's structure, with its cell estimated from like compounds, by learned potentials and a fit to DFT's volumes"}, "ground_state": {"method": "r²SCAN", "program": "dft", "energy_above_hull_meV_per_atom": 51, "band_gap_eV": 3.55, "band_gap_with_spin_orbit_eV": 3.41, "magnetic_order": "none"}, "notes_on_the_results": {"on_the_method": {"known_error": "In our tests on ten ionic halides to which it gave 4 to 6 eV, HSE06 was 1.1 to 2.6 eV narrower than the measured band gap."}}, "run_times": {"this_property": ["HSE06 single point with band energies, 2 runs (9 atoms): 9 s (32 k-points, bands at 1 k-point) and 14 s (36 k-points, bands at 3 k-points) on 16 vCPUs (Intel Xeon).", "HSE06+SOC single point with band energies (9 atoms, 32 k-points, bands at 1 k-point): 3.5 min on 32 vCPUs (Intel Xeon).", "Together these used 2.0 vCPU-hours."]}}